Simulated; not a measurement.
{"formula": "SrNi2TeO6", "space_group": "R3", "property": "lattice thermal conductivity", "of": {"temperature_K": 300}, "method": {"name": "the phonons' Boltzmann equation with three-phonon, four-phonon and isotope scattering but none by spins, and wave-like tunnelling between branches, on forces from r²SCAN+U", "program": "The DFT code, phono3py 4.13 and FourPhonon 1.3, with our own scripts for the force constants", "known_error": "In our test of r²SCAN near 300 K on 44 crystals that are bonded in three dimensions, it lay typically 13% above single crystals' measured values and 50% above polycrystals', and one in ten was off by a factor of 2. None of those was a metal or a magnet, or held hydrogen."}, "notes": ["The crystal is taken as perfectly ordered, and any mixing of its elements on one kind of site, as in a solid solution, would usually lower the conductivity, and greatly if their masses differ widely.", "The conductivity is a mean over directions, for the perfect lattice as it is at 0 K, whether or not that survives to this temperature.", "The force constants were fitted to the forces in 142 randomly displaced supercells, with Born charges found by perturbation theory with PBEsol+U, on the crystal as relaxed in that, with a U of 6.2 eV on Ni.", "The forces are those of the ferrimagnetic state that was calculated, at 0 K. Heat that the spins carry is left out, and so is their scattering of phonons. That scattering would lower the lattice's part, above all where the spins are disordered. In our test at 300 K, MnF₂, MnO and MnTe, and NiO and Fe₂O₃ with a U, came out at 0.7 to 1.4 times their measured conductivities, but Cr₂O₃ at 3.4 times.", "The strongest bonds set the cubic forces' share, which says little of a loosely held atom.", "The carriers' medians are weighted by the heat that each mode carries, and that of the free path needn't be the product of the other two. These medians follow whichever modes still carry the heat, so more scattering can raise them.", "Branches are counted from the lowest at each wavevector.", "The phonons' mesh has 1,089 wavevectors, and a listed mode's share of the heat is that of all its equivalent wavevectors together. The modes nearest Γ also stand for the longer waves that the mesh misses, so their shares, and those of the lowest frequencies, depend on the mesh.", "Tunnelling between branches is in the conductivity, and is left out of the shares of the heat and of the medians.", "An element's sites are numbered in the order in which the structure lists them.", "The heat capacity and the diffusivity too are the vibrations' alone.", "Wavevectors q are in the reciprocal axes of the conventional cell.", "The values leave out spin–orbit coupling.", "The remaining notes are on the crystal's structure and ground state.", "In our tests on oxides of divalent Mn or Ni, the gap in r²SCAN with a U was mostly too narrow, by up to 1.8 eV.", "r²SCAN+U can choose the wrong magnetic order, or give one to a crystal that really has none."], "structure": {"cell": {"a": 5.341, "c": 14.551}, "sites": [["Sr", "3a", 0, 0, 0], ["Ni", "3a", 0, 0, 0.2124], ["Ni", "3a", 0, 0, 0.7237], ["Te", "3a", 0, 0, 0.5262], ["O", "9b", 0.0016, 0.6808, 0.462], ["O", "9b", 0.1, 0.3633, 0.281]], "relaxed_in": "r²SCAN+U (U = 2.4 eV on Ni)", "starting_structure": "a calculated one from the Open Quantum Materials Database"}, "values": {"conductivity_W_per_m_K": 4.7, "conductivity_by_axis_W_per_m_K": {"a": 4.7, "b": 4.7, "c": 4.7}, "isotopically_pure_conductivity_W_per_m_K": 4.7, "conductivity_in_100_nm_grains_W_per_m_K": 2.8, "conductivity_by_axis_within_one_100_nm_grain_W_per_m_K": {"a": 2.9, "b": 2.9, "c": 2.8}, "frequency_below_which_heat_is_carried_in_100_nm_grains_cm-1": {"50%": 67, "90%": 162}, "percent_of_heat_by_the_lowest_three_branches_in_100_nm_grains": 81, "lattice_thermal_diffusivity_mm2_per_s": 1.8, "isochoric_heat_capacity_MJ_per_m3_K": 2.68, "heat_carriers": {"median_free_path_nm": 62, "median_speed_km_per_s": 3.2, "median_lifetime_ps": 14, "percent_of_heat_capacity_that_carries_half_the_heat": 0.33}, "frequency_below_which_heat_is_carried_cm-1": {"50%": 49, "90%": 126}, "percent_of_heat_by_frequency_cm-1": {"0 to 20": 4, "20 to 40": 24, "40 to 60": 34, "60 to 80": 16, "80 to 100": 8, "100 to 120": 2, "120 to 140": 3, "140 to 160": 2, "160 to 180": 2, "over 180": 4}, "percent_of_heat_by_branch": {"1": 24, "2": 33, "3": 31, "4": 3, "5": 2, "6": 1, "7 to 30": 5}, "modes_that_carry_the_most_heat": [{"branch": 3, "at": "q = (1/11, 0, 0)", "equivalent_wavevectors": 6, "frequency_cm-1": 41, "speed_km_per_s": 6.1, "lifetime_ps": 37, "percent_of_heat": 9.8}, {"branch": 2, "at": "q = (1/11, 0, 0)", "equivalent_wavevectors": 6, "frequency_cm-1": 23, "speed_km_per_s": 3.5, "lifetime_ps": 62, "percent_of_heat": 5.3}, {"branch": 3, "at": "q = (0, 0, 1/3)", "equivalent_wavevectors": 2, "frequency_cm-1": 45, "speed_km_per_s": 5.7, "lifetime_ps": 48, "percent_of_heat": 4.9}, {"branch": 2, "at": "q = (0, 1/11, 1/3)", "equivalent_wavevectors": 6, "frequency_cm-1": 35, "speed_km_per_s": 3.4, "lifetime_ps": 51, "percent_of_heat": 4.0}, {"branch": 2, "at": "q = (1/11, 0, 1/3)", "equivalent_wavevectors": 6, "frequency_cm-1": 35, "speed_km_per_s": 3.4, "lifetime_ps": 49, "percent_of_heat": 3.9}, {"branch": 1, "at": "q = (1/11, 0, 0)", "equivalent_wavevectors": 6, "frequency_cm-1": 18, "speed_km_per_s": 2.8, "lifetime_ps": 70, "percent_of_heat": 3.7}, {"branch": 3, "at": "q = (1/11, 0, 1/3)", "equivalent_wavevectors": 6, "frequency_cm-1": 59, "speed_km_per_s": 5.6, "lifetime_ps": 13, "percent_of_heat": 2.9}, {"branch": 3, "at": "q = (0, 1/11, 1/3)", "equivalent_wavevectors": 6, "frequency_cm-1": 58, "speed_km_per_s": 5.5, "lifetime_ps": 13, "percent_of_heat": 2.7}], "heat_capacity_weighted_anharmonic_linewidth_percent_of_frequency": 2.3, "cubic_forces_at_classical_thermal_displacements_percent_of_harmonic": 14, "four_phonon_percent_of_heat_carrying_phonons_scattering": 5, "tunnelling_percent_of_conductivity": 5}, "ground_state": {"method": "r²SCAN+U", "program": "dft", "energy_above_hull_meV_per_atom": 67, "magnetic_order": "ferrimagnetic"}, "notes_on_the_results": {"notes": ["The conductivity would be 5% higher without four-phonon scattering, and unchanged in the relaxation-time approximation.", "Our own correction for the longest sound waves, which phono3py's mesh samples poorly, gives 17% of the conductivity.", "The grains' walls are taken to scatter every phonon. The conductivity in grains includes 0.25 W/(m K) of tunnelling, which was calculated again with the walls' scattering added to the modes' widths. The values by axis within one grain include tunnelling.", "Tunnelling isn't calculated again for the mean values without four-phonon scattering and with one isotope of each element, but is held at 0.25 W/(m K).", "By the fitted force constants, the lowest optical mode at Γ is 125 cm⁻¹, moving the atoms mostly along c, with 66% of its kinetic energy on Sr, 12% on Ni (11% on Ni2), 11% on Te and 10% on O; and the lowest mode of the waves that double the cell, at q = (1/2, 0, 1/2), is 70 cm⁻¹, with 36% of its kinetic energy on Sr, 28% on O (20% on O2), 20% on Te and 16% on Ni. A mode can be low because its atoms are heavy, so these shares needn't show which atom is held most loosely.", "A separate calculation of its harmonic spectrum, by frozen waves, found no imaginary mode at its own wavevectors.", "The remaining notes are on the crystal's structure and ground state.", "The crystal lies 67 meV per atom above another structure of this formula, one from our own calculations in space group C2/m.", "Its opposed Ni moments are equal, as in an antiferromagnet, and it counts as ferrimagnetic only because no symmetry relates their sites."]}, "run_times": {"this_property": ["Drawing of randomly displaced supercells: 1 s on 4 vCPUs (Intel Xeon).", "r²SCAN+U single point, 110 runs (spin-polarised): from 11 s (50 atoms, 6 k-points) to 24 s (50 atoms, 12 k-points) on 16 vCPUs (AMD EPYC), summing to 30 min.", "r²SCAN+U single point, 36 runs (30 atoms, spin-polarised): from 23 s (9 k-points) to 32 s (12 k-points) on 4 vCPUs (AMD EPYC), summing to 16 min.", "PBEsol+U single point, 2 runs (10 atoms, spin-polarised): 11 s (98 k-points) and 19 s (7×7×7 k-mesh) on 4 vCPUs (AMD EPYC).", "PBEsol+U relaxation (10 atoms, 98 k-points, spin-polarised, 6 steps): 16 s on 4 vCPUs (AMD EPYC).", "PBEsol+U single point with band energies (10 atoms, 7×7×7 k-mesh, bands at 92 k-points, spin-polarised): 14 s on 16 vCPUs (AMD EPYC).", "PBEsol+U single point with band energies (10 atoms, 7×7×7 k-mesh, bands at 33 k-points, spin-polarised): 26 s on 4 vCPUs (AMD EPYC).", "PBEsol+U DFPT permittivity and Born charges with their ground state (10 atoms, 5×5×5 k-mesh, further k-points of its own for the field's response, spin-polarised): 27 s on 16 vCPUs (AMD EPYC).", "phono3py and FourPhonon, phonon Boltzmann transport with three-phonon scattering and randomly sampled four-phonon processes, after a fit of force constants to given forces (10 atoms, 1,089 three-phonon q-points): 5.4 min on 16 vCPUs (AMD EPYC).", "Together these used 11 vCPU-hours."]}}